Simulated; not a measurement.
{"formula": "NaNb6O15F", "space_group": "Amm2", "property": "band gap", "method": {"name": "HSE06, without phonons or spin–orbit coupling, but for the values that name the coupling", "program": "dft", "known_error": "In our tests on 25 oxides of early transition metals to which it gave 2 to 4 eV, HSE06 missed the measured gap, mostly an edge of absorption, by 0.4 eV on average, and was usually too wide."}, "notes": ["Coordinates of k are in the reciprocal axes of the conventional cell."], "values": {"band_gap_eV": 3.02, "gap_type": "indirect", "valence_top_at": "zone-boundary point k = (0.5, 0, 0)", "conduction_bottom_at": "Γ", "least_direct_gap_eV": 3.65, "least_direct_gap_at": "Γ", "band_gap_with_spin_orbit_eV": 3.02}, "structure": {"cell": {"a": 3.891, "b": 10.347, "c": 14.726}, "sites": [["Na", "2a", 0, 0, 0], ["Nb", "2b", 0.5, 0, 0.1862], ["Nb", "2b", 0.5, 0, 0.4052], ["Nb", "4e", 0.5, 0.1794, 0.8471], ["Nb", "4e", 0.5, 0.1836, 0.593], ["O", "2a", 0, 0, 0.1822], ["O", "2b", 0.5, 0, 0.5417], ["O", "2b", 0.5, 0, 0.8917], ["O", "4d", 0, 0.1759, 0.5888], ["O", "4d", 0, 0.1767, 0.8647], ["O", "4e", 0.5, 0.1187, 0.2954], ["O", "4e", 0.5, 0.1325, 0.0906], ["O", "4e", 0.5, 0.1497, 0.7214], ["O", "4e", 0.5, 0.187, 0.4485], ["F", "2a", 0, 0, 0.4048]], "relaxed_in": "r²SCAN", "starting_structure": "a calculated one from the Materials Project"}, "ground_state": {"method": "r²SCAN", "program": "dft", "energy_above_hull_meV_per_atom": 54, "band_gap_eV": 2.08, "magnetic_order": "none"}, "notes_on_the_results": {"notes": ["Spin–orbit coupling doesn't change the gap in r²SCAN on this structure, and so is taken not to change HSE06's."]}, "run_times": {"this_property": ["HSE06 single point with band energies (23 atoms, 54 k-points, bands at 5 k-points): 77 s on 16 vCPUs (AMD EPYC).", "r²SCAN+SOC single point with band energies (23 atoms, 40 k-points, with a search for the band edges over many further k-points): 97 s on 16 vCPUs (AMD EPYC).", "Together these used 46 vCPU-minutes.", "Of these, the runs added for a study of the band edges with spin–orbit coupling (methods run: r²SCAN+SOC) used 26 vCPU-minutes.", "A calculation may also rest on runs that weren't added for it."]}}